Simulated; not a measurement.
{"material": "amorphous Ge₁₉Te₄₂S₃₉", "nominal_atomic_percent": {"Ge": 19.0, "S": 39.0, "Te": 42.0}, "how_its_cells_were_made": "A learned potential (a NEP) cooled 6 melts of about 100 atoms (starting temperature 1200 K) at 0.7 K/ps, under 0.3 GPa, and another, PET-MAD, annealed them. VASP, in r²SCAN+rVV10 without spin, then relaxed each glass's atoms and volume at 0 K. The melts were cooled under a load, which was chosen to bring six trial glasses near their measured densities. So fast a quench leaves more disorder than a real glass has, and the composition may really crystallise or unmix.", "caution": "Some of these results are doubtful; see the notes after them.", "cell": "Number 1 of 6. One cell's values scatter about the glass's.", "atoms_in_the_cell": {"Ge": 19, "S": 39, "Te": 42}, "structure": {"method": "A learned potential's quench, last relaxed in r²SCAN+rVV10 by our DFT code.", "cubic_cell_side_angstrom": 14.594, "positions_angstrom": {"Ge": [[13.84, 11.44, 11.6], [4.07, 8.87, 4.63], [0.65, 12.78, 3.52], [12.93, 11.37, 8.25], [12.01, 7.83, 8.01], [7.13, 1.67, 12.78], [4.47, 6.71, 13.92], [7.31, 6.97, 8.03], [9.61, 7.15, 5.46], [7.32, 5.17, 12.65], [3.21, 6.85, 2.71], [10.45, 12.07, 11.06], [9.08, 7.14, 2.45], [3.89, 7.01, 7.57], [5.3, 7.11, 10.71], [12.51, 5.47, 12.35], [11.48, 7.87, 0.3], [3.96, 11.89, 2.23], [9.8, 6.32, 10.35]], "S": [[8.23, 8.44, 6.63], [5.31, 8.3, 12.58], [0.26, 10.22, 13.17], [14.57, 5.17, 11.53], [12.27, 9.75, 6.82], [6.68, 8.42, 9.56], [11.21, 12.6, 9.03], [10.28, 8.49, 3.79], [2.17, 6.0, 6.59], [8.58, 3.38, 13.07], [4.23, 9.1, 6.84], [11.31, 4.72, 10.62], [13.31, 8.26, 1.53], [8.58, 11.03, 11.1], [8.72, 6.88, 12.25], [13.0, 2.46, 13.1], [2.98, 5.41, 12.92], [3.36, 7.97, 0.78], [12.32, 4.09, 14.14], [12.21, 7.63, 12.75], [10.38, 6.07, 0.94], [14.32, 10.39, 9.68], [5.11, 7.06, 3.84], [2.02, 8.42, 3.84], [11.34, 6.28, 6.55], [13.97, 7.05, 8.68], [5.86, 4.96, 10.98], [7.82, 8.42, 1.12], [8.31, 14.35, 13.26], [2.57, 4.75, 2.72], [5.8, 12.0, 10.71], [5.41, 1.64, 14.1], [10.6, 8.31, 9.67], [11.8, 10.86, 12.31], [4.9, 10.84, 4.04], [3.3, 7.1, 9.73], [8.63, 5.33, 8.74], [6.17, 5.45, 14.59], [5.65, 5.69, 7.24]], "Te": [[2.41, 9.73, 12.2], [1.26, 0.04, 0.02], [5.22, 2.59, 4.58], [7.53, 12.18, 8.96], [12.57, 11.71, 1.0], [10.02, 14.05, 5.7], [0.78, 2.6, 8.71], [7.59, 1.71, 3.59], [4.21, 14.39, 3.14], [10.25, 0.88, 1.46], [1.04, 6.92, 12.85], [1.33, 0.71, 2.88], [14.03, 4.1, 5.51], [1.6, 12.07, 5.82], [8.43, 1.34, 6.96], [12.83, 1.72, 8.79], [7.03, 13.68, 2.8], [0.56, 7.79, 6.65], [12.34, 14.3, 14.51], [0.94, 2.4, 13.22], [5.29, 12.99, 7.19], [4.17, 1.18, 7.26], [3.82, 12.01, 9.34], [10.32, 0.02, 12.01], [8.09, 12.25, 5.06], [11.84, 2.48, 5.45], [8.33, 5.34, 4.15], [9.35, 1.7, 9.52], [0.48, 4.72, 1.46], [12.68, 12.4, 3.65], [6.28, 1.47, 10.37], [5.46, 11.33, 0.16], [3.59, 12.2, 12.96], [13.49, 6.3, 3.05], [2.38, 0.23, 9.46], [14.06, 13.4, 7.03], [11.42, 2.98, 2.7], [14.37, 13.91, 11.74], [1.57, 2.22, 5.96], [9.73, 9.87, 0.67], [1.51, 11.38, 1.51], [3.9, 1.08, 12.03]]}}, "density": {"method": "The volume that VASP's r²SCAN+rVV10 gave after the learned potential's quench.", "known_error": "It was about 4% under the measured density in 32 chalcogenide glasses and films.", "g_per_cm3": 4.27}, "thermal_conductivity": {"method": "Calculated by the harmonic theory of Allen and Feldman, in r²SCAN+rVV10 without spin, by our plane-wave PAW DFT code. That relaxed the cell's atoms again at its volume, to 0.003 eV/Å, and found its force constants by perturbation theory, at 300 eV and Γ. They were interpolated to 4×4×4 wavevectors. The long-ranged forces of the Born charges are left out in this cell, and the levels there are smeared by 0.05 eV. A mode's diffusivity sums its couplings to the others by the heat flux, and we gave that sum's delta function a Gaussian's standard deviation of 0.42 meV, which is four spacings of the lower half of the modes. The modes have Bose–Einstein statistics, and the structure is frozen at every temperature. Anharmonicity, the long free paths of sound waves, any electrons' heat and a film's interfaces are left out.", "known_error": "It usually reads low, and it failed its check on changes. For about 35 chalcogenide glasses and films at room temperature, it gave a median of about 0.75 of the measured value, and 0.6 to 1.15 for eight in ten. Most bulk selenides read about 0.7, as did Ge₂Sb₂Te₅, the best-measured film, while one laboratory's films and two Te-rich glasses mostly read high. It followed the changes among bulk Ge–Ga–Se glasses, but among like tellurides it did worse than assuming none. Other temperatures are unchecked, and many such glasses soften or crystallise below 600 K.", "at_300_k_w_per_m_k": 0.154, "along_x_y_and_z_at_300_k_w_per_m_k": [0.187, 0.097, 0.179], "by_temperature_w_per_m_k": {"100 K": 0.135, "150 K": 0.145, "200 K": 0.15, "250 K": 0.153, "300 K": 0.154, "400 K": 0.156, "500 K": 0.157, "600 K": 0.157}, "notes_on_the_results": {"cautions": ["Its response to a field was very uneven, or off by over 10% by the program's estimate, so it was run again without the field."]}}, "notes_on_the_results": {"caution": ["Some or all of this glass's cells have partly unmixed, into domains about as wide as a cell. So the values can depend on the cell's size, and needn't be a uniform glass's. "]}, "run_times": ["r²SCAN+rVV10 relaxation, perturbation theory with a field and Allen–Feldman sums in our DFT code (100 atoms): 900 s on 16 vCPUs (AMD EPYC).", "r²SCAN+rVV10 relaxation, perturbation theory and Allen–Feldman sums in our DFT code (100 atoms): 707 s on 16 vCPUs (AMD EPYC)."]}